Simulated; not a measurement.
{"formula": "Cu14GaSi", "space_group": "Amm2", "property": "Bader charges", "method": {"name": "r²SCAN, with Bader's analysis of the density", "program": "our DFT code", "known_error": "In our tests on over 100 crystals, our DFT code's and VASP's mean charges of an element differed by 0.01 e in the median, and by about 0.3 e at most, in perchlorates, where our DFT code's match a calculation with all the electrons."}, "notes": ["A Bader charge is not an oxidation state: in a salt it's usually smaller, and in an alloy it also counts how the atoms share the space.", "Our own script averages the atoms' charges, and gives any maximum of the density on a bond between two like atoms of a non-metal or metalloid to those atoms.", "Electrons between the atoms, as in an electride, count as an atom's unless the density has a maximum there."], "values": {"mean_charges_e": {"Cu": -0.02, "Ga": 0.26, "Si": -0.03}, "mean_basin_volumes_Å3": {"Cu": 11.5, "Ga": 12.2, "Si": 13.5}}, "structure": {"cell": {"a": 8.264, "b": 5.188, "c": 8.73}, "sites": [["Cu", "2a", 0, 0, 0], ["Cu", "2a", 0, 0, 0.4997], ["Cu", "4c", 0.2447, 0, 0.6713], ["Cu", "4c", 0.2501, 0, 0.1719], ["Cu", "4d", 0, 0.2485, 0.2502], ["Cu", "4e", 0.5, 0.2486, 0.5919], ["Cu", "8f", 0.2495, 0.2478, 0.4214], ["Ga", "2b", 0.5, 0, 0.8413], ["Si", "2b", 0.5, 0, 0.3419]], "relaxed_in": "r²SCAN", "starting_structure": "a calculated one from the Alexandria database"}, "ground_state": {"method": "r²SCAN", "program": "our DFT code", "energy_above_hull_meV_per_atom": 42, "magnetic_order": "none"}, "run_times": {"this_property": ["Our DFT code, r²SCAN single point with Bader charges (16 atoms, 1,152 k-points): 1.7 min on 16 vCPUs (Intel Xeon)."]}}